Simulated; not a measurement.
{"title": "Selective deposition: MoO₂Cl₂ [dichlorodioxomolybdenum] on a layer of the inhibitor Si(nPr)(OMe)₃ [trimethoxy(propyl)silane] on bare W(110)", "layer": {"each_molecule_binds_by": "Si(nPr)(OMe)₃ → SiC₅H₁₃O₂* + CH₂O* + ½ H₂", "molecules_in_the_full_cell": 3, "molecules_per_nm2": 2.0, "note": "The layer is taken as given here, whether or not it would form and last at a process's temperature."}, "notation": "A star marks what is bound to the surface, and an inhibitor's group is written as its formula in square brackets.", "series": [{"series": "Selective deposition: MoO₂Cl₂ [dichlorodioxomolybdenum] on a layer of Si(nPr)(OMe)₃ [trimethoxy(propyl)silane] on each surface", "what_changes": "the surface"}, {"series": "Selective deposition: each precursor on a layer of Si(nPr)(OMe)₃ [trimethoxy(propyl)silane] on bare W(110)", "what_changes": "the precursor"}, {"series": "Selective deposition: MoO₂Cl₂ [dichlorodioxomolybdenum] on a layer of each inhibitor on bare W(110)", "what_changes": "the inhibitor"}], "method": {"slab": "The slab was cut from the bulk crystal, with 4 atomic layers. The lowest 2 are held at the bulk's places. Its pattern was then repeated in a wider cell. Learned potentials proposed the layer's packing. For this record DFT relaxed all but the 42 held atoms of the slab's 159 (W₈₄Si₃C₁₈H₄₅O₉), in a periodic cell of 12.94 by 12.94 Å at 118° (1.48 nm²) that is 27.5 Å high. Those atoms and that height are the full layer's.", "dft": "Plane-wave PAW DFT, with a cutoff of 540 eV (around which the plane waves fade out), a 2×2 mesh of k-points shifted from Γ by 0.5 and 0.5 of a step, Gaussian smearing of 0.2 eV and a dipole correction. Each gas is one molecule in a box, at the same cutoff. Structures were converged on r²SCAN+rVV10's own forces, to 0.05 eV/Å, or at worst 0.1, unless a doubt says otherwise, by our optimiser, in which a learned potential only chooses the next point. Each energy is then a single point with a search for lower electronic states, magnetic ones included. The values in optB88-vdW and rev-vdW-DF2 are such single points on r²SCAN+rVV10's structures, and not those methods' own minima or saddles.", "search": "The structures were proposed by the potential PET-MAD (PET-MAD-S 1.6, learned from r²SCAN without spin), with D3(BJ) added. For binding, the whole precursor was dropped on the layer from up to 32 starts, and the lowest were briefly annealed with the layer. A reaction's own start counts as bound too, unless the potential's way in to it has a hump that would hinder it. A lower start behind such a hump is noted, or listed as a reaction if it binds by over 1.8 eV. Each search's energies count from the lowest, in DFT, of a few forms of the layer alone, among them any lower one that it had itself made. These reactions were searched, unless a note says otherwise: the sort that is fastest on the clean face and up to two others, at the roomiest places that the layer leaves, and the likeliest of a few sorts of attack on the inhibitor. For each, the precursor was lowered into the layer from up to 32 starts, held with its bonds half made, and annealed. The lowest structures were climbed to saddles, or scanned along those bonds. Where the top was low, the precursor was also drawn back out by stages, to look for a higher point on its way in. DFT then converged the best path's top and its products, but didn't follow the path between them. A saddle has a negative curvature in DFT along the reacting bonds, and may have soft unstable motions besides. Where none was reached, the top is a structure that springs held, without the springs' energy, which can lie above or below the true saddle. Where the way in has a top too, the values are for the one whose free energy at 500 K is estimated to be higher, and each rate takes whichever is higher by its own method and temperature. A second learned potential also annealed some of the best structures, and its structure is used where DFT found that clearly lower. A lower pose or path, or another reaction altogether, may exist.", "warnings": "The optimiser's points go through the program's interface for dynamics, which can warn of a trajectory's energy whenever the search jumps to an unrelated structure. A real change of electronic state at a given structure shows against its single point, and is then listed as a doubt.", "states": "All of these are r²SCAN+rVV10's, unless a key names another method. An atom's number is its place in the cell, and a bonded neighbour is any atom within about 1.3 times the sum of the covalent radii, which at a saddle can be a mere contact. Energies count from the surface before the step, with any arriving gas far away. The dipole is the whole cell's, and is positive where its positive end is on top. The room above a site is the mean distance to the inhibitors' nearest heavy atom from points 1.5, 3 and 4.5 Å above it, each counted up to 6 Å. Positions are those of the precursor and the atoms that hold it, with the vacuum along +z.", "rates": "Rates are by transition-state theory, from each named method's energies on r²SCAN+rVV10's structures, with a value for each temperature. The spread is the range of the methods' logarithms. rev-vdW-DF2 and optB88-vdW are close kin, so their agreement shows little. Gases are ideal, with their translation, rigid rotation, symmetry number and spin. Vibrations from the clean face are r²SCAN+rVV10's harmonic ones for the same sort of state without the inhibitor, so they leave out any entropy that crowding takes. Estimated vibrations come from a rule of ours, which turns a gas's rigid motions into soft vibrations and is fitted to calculated ones, so their prefactors are only typical ones. On 919 calculated states, most of them outside that fit, it misses the free energy's thermal part by 12% on average (about 13-fold in a rate at 280 °C), and by far more with bulky ligands, so it's shifted to match a like calculated state where there is one. Every site is taken to cover 0.2 nm², to match the calculated one, to ignore its neighbours and to trap each molecule that strikes it while it's empty. Desorption follows from that by detailed balance. “At once” marks a constant over kT/h, about 10¹³ s⁻¹, where this theory fails and no spread is given. A reaction's rate is how fast an unreacted site is converted for good, if that were its only reaction. A product can fall back until its by-product leaves, or until a further step uses it up, which is assumed to take a second. Only the time that a site spends unreacted is counted, so a rate can exceed that step's. A reaction with no barrier, whose product lies below the bound molecule, is taken straight from the gas, with no wait as that molecule, so its rate is an upper limit. The rate includes the wait for a molecule, so it can't exceed the collisions, and methods that all reach that limit may still differ on the barrier. Tunnelling, other conformers and a weakly bound molecule's free gliding are left out, so the spread isn't the whole error. These are single steps on an ideal face, and not rates of growth."}, "known_errors": ["This method's transition states missed our check against measurements: r²SCAN+rVV10 put 18 of 19, mostly of small molecules on silicon and metals, lower against the gas than experiments do, and was off by 0.38 eV on average (76% of their mean size, or 3.7 decades in a rate at 250 °C), and rev-vdW-DF2 by 0.30 eV (59%). A second check judged r²SCAN+rVV10's mean errors by pass marks that we fixed beforehand. Its measurements are mostly of small molecules, and its desorptions mostly of weakly bound ones, near 200 K. The 55 free-energy barriers to desorption from metals were 22% off, mostly too high, which passes, but is no better than guessing one value for all (rev-vdW-DF2 was 30% off, mostly too low, and misses). Without Au and Ag r²SCAN+rVV10's error is 32%, which would miss. The 31 on bare oxides and graphite were 18% off, which passes (rev-vdW-DF2 was 29% off, and misses). The 20 prefactors of desorption were 1.5 decades off, mostly too high, which only just passes, but is no better than guessing one value for all. The 16 free-energy barriers to a first reaction on metals were 26% off, mostly too low, which misses (rev-vdW-DF2 was 26% off, mostly too low, and misses). The 14 free-energy barriers to a layer's decomposition on metals were 51% off, mostly too high, which misses, and is no better than guessing one value for all (rev-vdW-DF2 was 50% off, and misses). The worst was four times too high, in a perfect layer that left its fragments no free site, and 3 more layers gave no value. The 10 chances that a precursor reacts at a collision were 4.2 decades off, too high in 8, which misses, and is no better than guessing one value for all (rev-vdW-DF2 was 4.0 decades off, too high in 8, and misses). About half of those references are our estimates from the dose that saturates a face, whereas the calculation is for its best site. The 12 chances that H₂ or CH₄ reacts at a collision with a metal were 1.6 decades off, too high in 12, which passes (rev-vdW-DF2 was 1.0 decades off, too high in 10, and passes). The 43 full layers' densities were 27% off, which misses. On metals the outcome was right for 42 of 43 molecules that react on heating, and 18 of 27 that leave whole, which misses. Another 5 of its slowest cases hadn't ended. No rate was checked for a precursor of Mo, Ru or Hf, on a native oxide, or for any precursor on a layer.", "The layer is one packing in a small periodic cell, on an ideal slab, and a missing molecule repeats in every cell. A real layer has a range of gaps, and boundaries and dirt, and can spread aside to make room. A co-reactant can also change it, as by hydrolysing a silane's remaining ligands. So these numbers don't say whether a real film grows. No barrier in a layer has been checked against a measurement.", "Forty cases on layers were searched again, from another seed and with twice the effort. In r²SCAN+rVV10, 76 bound states moved by 0.06 eV on average (5% of the binding), and three were lower by 0.2 to 0.9 eV. 126 reactions' tops moved by 0.15 eV (13% of their mean distance from the gas's level): 12 were lower by 0.2 to 1.3 eV, and 14 higher by 0.2 to 1.0. So the fastest rate at 250 °C moved over a hundredfold on 17 of 75 faces. Both searches share their potentials and their rules for sites, and can miss the same path.", "Outside the rates, energies are electronic ones, extrapolated to no smearing, with no zero-point, thermal or entropy terms and no spin–orbit coupling. They hold for this slab and coverage, and the slab's size wasn't varied for this case.", "These are calculated steps on ideal slabs, and no forecast of whether or where a film grows, even where the methods agree. A rule that we built on such steps called 22 of 50 published cases of selective deposition rightly (44%), where always saying “no selectivity” gets 25."], "on_the_full_layer": {"the_layer_alone": {"room_above_the_roomiest_site_Å": 2.2, "work_function_eV": 2.86, "dipole_e_Å": 1.79}, "binding": {"doubts": ["Some of these results are doubtful; see the notes after them."], "value": {"quantity": "adsorption energy of the whole precursor, which is negative where it binds", "eV": {"r²SCAN+rVV10": -1.24, "optB88-vdW": -1.3, "rev-vdW-DF2": -1.04}, "agreement": "The slab's 3 methods with dispersion agree on the sign, and span 0.26 eV, or 21% of r²SCAN+rVV10's value."}, "held_by": "the charge that it has traded with the surface, with no bond or hydrogen bond, going by distances", "shortest_distances_Å": {"its Mo to an inhibitor's H": 3.06}, "height_of_its_Mo_above_the_undisturbed_layer's_highest_heavy_atom_Å": -0.9, "bader_charge_of_the_bound_molecule_e": -0.7, "notes_on_the_results": {"doubts": ["The bound precursor is partly or wholly an ion, with no bond to the face or the layer. Such ions repel, so this binding holds only for about one to a cell, and doesn't show that they would fill the sites. No hybrid checked that transfer of charge, which semilocal functionals tend to overstate.", "The search met a form of the layer that lies 0.20 eV below the one that it was given, and its energies count from that."]}}, "reactions": [{"sort": "scission of its Mo–Cl bond", "equation": "MoO₂Cl₂ → MoO₂Cl* + Cl*", "outcome": "No barrier to the change of bonds was calculated, since in the learned potential this path's top lay over 0.4 eV under the gas, and the precursor didn't stay whole at its start.", "doubts": ["Some of these results are doubtful; see the notes after them."], "values": [{"quantity": "reaction energy with all the products on the surface, from the layer and the gas apart", "eV": {"r²SCAN+rVV10": -2.45, "optB88-vdW": -1.98, "rev-vdW-DF2": -1.93}, "agreement": "The slab's 3 methods with dispersion agree on the sign, and span 0.52 eV, or 21% of r²SCAN+rVV10's value."}], "states": [{"state": "the products on the surface", "energy_eV": -2.45, "lengths_Å": {"Mo160–Cl164": 3.47, "Mo160–W82": 2.81, "Cl164–W66": 2.49}, "height_of_its_Mo_above_the_undisturbed_layer's_highest_heavy_atom_Å": -4.0, "bonded_neighbours_Å": {"W66": "Cl164 2.49, C106 2.52, 10 W at 2.69 to 3.16", "W82": "Cl164 2.50, 10 W at 2.64 to 3.23, Mo160 2.81", "Mo160": "O161 1.71, O162 2.29, Cl163 2.39, Si85 2.58, W64 2.62, W82 2.81, W81 3.11, W65 3.22", "Cl164": "W66 2.49, W78 2.50, W82 2.50"}, "bader_charges_e": {"W66": 0.29, "W82": 0.14, "Mo160": 1.22, "Cl164": -0.63}, "work_function_eV": 3.26, "dipole_e_Å": 1.47}], "positions_Å": {"the products on the surface": "W64 2.32 3.72 12.65; W65 2.14 6.59 12.66; W66 -0.55 8.22 12.68; W69 4.80 4.97 12.64; W78 -3.08 7.14 12.71; W82 -0.35 5.41 12.71; Mo160 1.17 4.48 14.89; O161 0.28 3.31 15.76; O162 3.10 5.24 13.91; Cl163 1.16 6.28 16.45; Cl164 -1.40 6.78 14.52"}, "notes_on_the_results": {"doubts": ["The search moved inhibitors by up to 2.5 Å across the face, and the energies include that. No barrier to those moves was calculated, so the layer may block more than this shows."]}}], "not_searched": ["No further reaction was searched, since in the learned potential the precursor reacts freely with the face itself."], "rates": {"celsius": [250, 400, 550], "gas_pressure_Pa": 10, "log10_collisions_with_a_site_per_second": [4.2, 4.2, 4.1], "the_whole_molecule": {"vibrations": "estimated", "entropy_of_adsorption_J_per_mol_K_at_400_C_and_1_bar": -163, "desorption": {"log10_prefactor_per_second_at_400_C": 16.4, "arrhenius_activation_energy_eV_at_400_C": {"r²SCAN+rVV10": 1.09, "rev-vdW-DF2": 0.9, "optB88-vdW": 1.16}, "log10_rate_constant_per_second": {"r²SCAN+rVV10": [5.9, 8.2, 9.7], "rev-vdW-DF2": [7.7, 9.7, 10.9], "optB88-vdW": [5.2, 7.8, 9.3], "spread": [2.5, 1.9, 1.6]}}, "log10_share_of_sites_taken_if_it_did_not_react": {"r²SCAN+rVV10": [-1.7, -4.1, -5.6], "rev-vdW-DF2": [-3.5, -5.6, -6.8], "optB88-vdW": [-1.1, -3.6, -5.2], "spread": [2.4, 2.0, 1.6]}}, "reactions": [{"equation": "MoO₂Cl₂ → MoO₂Cl* + Cl*", "note": "No barrier was found on the path to its product. By r²SCAN+rVV10 at 400 °C its product mostly falls back, so its rate rests on the assumed further step, and would be higher if that is quicker.", "vibrations": "from the clean face and estimated", "log10_rate_of_first_reaching_its_product_per_site_per_second": {"r²SCAN+rVV10": [4.2, 4.2, 4.1], "rev-vdW-DF2": [4.2, 4.2, 4.1], "optB88-vdW": [4.2, 4.2, 4.1], "spread": [0.0, 0.0, 0.0]}, "log10_rate_per_site_per_second": {"r²SCAN+rVV10": [4.2, 3.5, 0.4], "rev-vdW-DF2": [3.5, -0.3, -2.8], "optB88-vdW": [3.8, 0.0, -2.5], "spread": [0.7, 3.8, 3.2]}}]}}, "on_the_layer_with_one_molecule_missing": {"the_layer_alone": {"room_above_the_roomiest_site_Å": 4.3, "work_function_eV": 3.3, "dipole_e_Å": 1.42}, "binding": {"notes_on_the_results": {"doubts": ["No sound bound state of the whole precursor was found, but a pose reacted as DFT relaxed it."]}}, "reactions": [{"sort": "scission of its Mo–Cl bond", "equation": "MoO₂Cl₂ → MoO₂Cl* + Cl*"}, {"sort": "the reaction of a pose as DFT relaxed it", "equation": "MoO₂Cl₂ → its products* (Mo–Cl parted)", "outcome": "A pose that the learned potential had reached from the gas, with springs keeping the precursor whole, reacted as DFT relaxed it. No barrier before that pose was searched for.", "values": [{"quantity": "reaction energy with all the products on the surface, from the layer and the gas apart", "eV": {"r²SCAN+rVV10": -5.36, "optB88-vdW": -4.82, "rev-vdW-DF2": -4.79}, "agreement": "The slab's 3 methods with dispersion agree on the sign, and span 0.57 eV, or 11% of r²SCAN+rVV10's value."}], "states": [{"state": "the products on the surface", "energy_eV": -5.36, "height_of_its_Mo_above_the_undisturbed_layer's_highest_heavy_atom_Å": -3.0, "bonded_neighbours_Å": {"Mo135": "O137 1.81, O136 1.84, Cl139 2.33, W76 2.69, W73 2.73, W77 2.80"}, "bader_charges_e": {"Mo135": 1.42}, "work_function_eV": 3.62, "dipole_e_Å": 1.17}], "notes_on_the_results": {"doubts": ["The search met a form of the layer that lies 0.20 eV below the one that it was given, and its energies count from that."]}}], "not_searched": ["No further reaction was searched, since in the learned potential the precursor reacts freely with the face itself."], "rates": {"celsius": [250, 400, 550], "gas_pressure_Pa": 10, "log10_collisions_with_a_site_per_second": [4.2, 4.2, 4.1], "reactions": [{"equation": "MoO₂Cl₂ → MoO₂Cl* + Cl*"}, {"equation": "MoO₂Cl₂ → its products* (Mo–Cl parted)", "note": "No barrier was found on the path to its product, so its rate is an upper limit.", "vibrations": "estimated", "log10_rate_per_site_per_second_if_it_were_the_only_reaction": {"r²SCAN+rVV10": [4.2, 4.2, 4.1], "rev-vdW-DF2": [4.2, 4.2, 4.1], "optB88-vdW": [4.2, 4.2, 4.1], "spread": [0.0, 0.0, 0.0]}}]}}, "run_times": ["annealing of the layer with the learned potential PET-MAD and D3(BJ), 2 runs (134 to 159 atoms): 499 to 557 s each on 16 vCPUs (AMD EPYC).", "search for the precursor's poses on the layer with the learned potential PET-MAD and D3(BJ), 2 runs (139 to 164 atoms): 886 to 973 s each on 16 vCPUs (Intel Xeon).", "search for the precursor's reaction in the layer with the learned potential PET-MAD and D3(BJ), 2 runs (139 to 164 atoms): 2,813 to 3,751 s each on 16 vCPUs (AMD EPYC, Intel Xeon).", "r²SCAN+rVV10 relaxation of a molecule in the DFT code, with the learned potential PET-MAD choosing the steps (5 atoms): 22 s on 8 vCPUs (AMD EPYC).", "r²SCAN+rVV10 single point of a molecule in the DFT code, with a search for lower electronic states (5 atoms): 33 s on 8 vCPUs (AMD EPYC).", "r²SCAN+rVV10 relaxation, with the learned potential PET-MAD choosing the steps, 13 runs (134 to 164 atoms): 113 to 1,161 s each on 16 vCPUs (AMD EPYC, Intel Xeon).", "anneals by molecular dynamics, and relaxations with a learned potential, and not DFT, 2 runs (139 to 164 atoms): 67 to 181 s each on one shared H100.", "r²SCAN+rVV10 single point, with a search for lower electronic states, 8 runs (134 to 164 atoms): 907 to 4,800 s each on 16 vCPUs (AMD EPYC, Intel Xeon).", "r²SCAN+rVV10 relaxation, with the learned potential PET-MAD choosing the steps (164 atoms): 630 s on 32 vCPUs (AMD EPYC).", "r²SCAN+rVV10 single point, with a search for lower electronic states (164 atoms): 755 s on 32 vCPUs (AMD EPYC).", "rev-vdW-DF2 single point, with a search for lower electronic states, 7 runs (134 to 164 atoms): 418 to 1,406 s each on 16 vCPUs (AMD EPYC, Intel Xeon).", "optB88-vdW single point, with a search for lower electronic states, 7 runs (134 to 164 atoms): 423 to 1,451 s each on 16 vCPUs (AMD EPYC, Intel Xeon).", "rev-vdW-DF2 single point of a molecule in the DFT code, with a search for lower electronic states (5 atoms): 16 s on 8 vCPUs (AMD EPYC).", "optB88-vdW single point of a molecule in the DFT code, with a search for lower electronic states (5 atoms): 15 s on 8 vCPUs (AMD EPYC).", "rev-vdW-DF2 single point, with a search for lower electronic states (164 atoms): 600 s on 32 vCPUs (AMD EPYC).", "optB88-vdW single point, with a search for lower electronic states (164 atoms): 569 s on 32 vCPUs (Intel Xeon).", "r²SCAN+rVV10 search for a saddle in the DFT code, with the learned potential PET-MAD choosing the steps, 2 runs (139 atoms): 726 to 1,772 s each on 16 vCPUs (AMD EPYC)."]}